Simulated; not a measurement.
{"formula": "Rb2CdCl4", "space_group": "I4/mmm", "property": "point defect", "of": {"defect": "Ag on Cd's site"}, "method": {"name": "r²SCAN+rVV10 supercell at one k-point, searched from several starting structures in PBEsol, corrected for its size, and set against HSE06's band edges", "program": "VASP 6.6.1, with our DFT code for the band edges and the permittivity, and pydefect 0.10.1 for the correction", "known_error": "Twenty-four acceptors' levels were 0.26 eV from measured ones on average, and mostly too deep; formation energies were 0.5 eV off for Schottky and Frenkel pairs, nearly all in halides, and a like calculation of neutral oxygen vacancies was 0.8 eV off."}, "notes": ["Charges from +3 to −3 were calculated, in a supercell of 56 atoms whose images lie 10.3 Å apart. There, at one mean-value k-point, away from Γ, VASP relaxed 21 defect structures with PBEsol, and then, with r²SCAN+rVV10, the best at each charge that the defect held. A relaxation stops, often at its first step in the second functional, once it is predicted to gain under 4 meV more in the first or 8 meV in the second, and that gain is counted. One that runs out of steps may have up to 50 meV left. The size correction (after Kumagai and Oba) uses a static permittivity of 5.1 to 11.2 by axis.", "The remaining notes are on the crystal's structure and ground state.", "The gap of a halide in r²SCAN+rVV10 is typically 25 to 35% too narrow, by our tests."], "caution": "Some of these results are doubtful; see the notes after them.", "structure": {"cell": {"a": 5.17, "c": 16.116}, "sites": [["Rb", "4e", 0, 0, 0.3605], ["Cd", "2a", 0, 0, 0], ["Cl", "4c", 0, 0.5, 0], ["Cl", "4e", 0, 0, 0.1613]], "relaxed_in": "r²SCAN+rVV10", "starting_structure": "a calculated one from the Materials Project"}, "values": {"host_band_gap_eV": 4.58, "stable_charges": [1, 0, -1], "transition_levels": [{"charges": "+1/0", "above_valence_band_eV": 0.83, "below_conduction_band_eV": 3.75}, {"charges": "0/-1", "above_valence_band_eV": 1.88, "below_conduction_band_eV": 2.71}], "formation_energy_with_fermi_level_at_valence_band_top_eV": {"+3": 0.24, "+1": -0.17, "0": 0.66, "-1": 2.53}, "formation_energy_with_fermi_level_in_mid_gap_eV": 0.24, "growth_for_these_energies": {"favours_the_defect": "most", "chemical_potentials_from_elements_at_0_K_eV": {"Ag": -0.15, "Cd": -2.12}, "in_equilibrium_with": ["the phases into which the crystal would decompose, in its place", "Cl₂ gas at 1000 K and 1 bar", "solid Rb₄CdCl₆ from the Materials Project", "solid RbCdCl₃ from the Materials Project", "solid AgCl from the Materials Project"]}, "unpaired_electrons": {"+1": null, "0": 1, "-1": 0}, "capture_of_a_carrier": {"charge_before": 0, "captures": "electron", "zero_phonon_line_eV": 2.71, "relaxation_energy_eV": 0.9, "mean_phonon_energy_meV": 28, "huang_rhys_factor": 32.3, "classical_barrier_to_nonradiative_capture_eV": 0.91, "emission_peak_if_radiative_eV": 1.81, "emission_width_at_300_K_eV": 0.53}}, "ground_state": {"method": "r²SCAN+rVV10", "program": "our DFT code", "energy_above_hull_meV_per_atom": 16, "magnetic_order": "none"}, "notes_on_the_results": {"notes": ["Aligned by the mean electrostatic potential, HSE06's valence-band top lies 0.51 eV below r²SCAN+rVV10's, and its conduction-band bottom 0.25 eV above r²SCAN+rVV10's, whose gap is 3.82 eV with the supercell's settings. Unless it is said below, a deep level stays put while those edges move, so its depth changes by that edge's shift.", "At a charge of −1, it has 6 Cl at 2.64 to 2.72 Å, where Cd had 6 Cl at 2.59 Å. At a charge of 0, with one unpaired electron and 42% of the atoms' spin on one Ag, it has 6 Cl at 2.46 to 2.61 Å, where Cd had 6 Cl at 2.59 Å. At a charge of +1, with two unpaired electrons and 31% of the atoms' spin on one Ag, it has 6 Cl at 2.49 Å, where Cd had 6 Cl at 2.59 Å.", "These energies put the crystal 16 meV per atom above its competing phases of other formulas, which is within the functional's error, so it is taken as level with them, which narrows the chemical potentials' range or fixes them.", "At a charge of 0 the defect can capture an electron from the conduction-band bottom, which frees 2.71 eV. The atoms then move, by 4.2 amu^½ Å in mass-weighted distance, and give 0.90 eV to phonons, so the emission peaks at 1.81 eV. Of that relaxation, 0.39 eV is the correction for the cell's size, mostly for the ions' polarisation beyond it. The motion and its forces are only those within the cell. By the forces that set off that motion, the phonons' mean energy is 28 meV, and so the Huang–Rhys factor is 32. That makes the band 0.37 eV wide at half its height in the cold, and 0.53 eV at 300 K. The two states' parabolas cross 0.91 eV up, which is the classical barrier to capture without light. Any error in HSE06's gap passes into these energies. Stiff modes rule the phonons' mean energy, so the Huang–Rhys factor is a lower bound. The electron is taken from its band's edge, though by this method it first traps itself in this crystal, by perhaps 0.16 eV, which would lower the zero-phonon line by as much. In our tests in GaN, this method's emission peaks were 0.15 to 0.9 eV too low.", "Where Ag has a partly filled d or f shell, its levels are less sure, since r²SCAN misplaces such a shell. The spin isn't settled, since with no unpaired electrons the charge of +1 lies only about 0.11 eV higher than with two.", "These numbers aren't settled, and are only for information. With the Fermi level at the valence-band top, the formation energy came out at 0.07 eV at a charge of +2.", "Cl₂ is taken as no richer than at 1000 K and 1 bar, and all else is at 0 K. With the Fermi level less than 0.17 eV above the valence-band top, or less than 2.05 eV below the conduction-band bottom, its energy is below zero, so it would form until it had pushed the Fermi level back.", "At a charge of +3, where it isn't stable, the last carriers may be the band's own, which only so small a cell holds near the defect. By this method, the last hole at a charge of +1 is bound hardly more deeply, if at all, than one that traps itself in the perfect crystal, which gains 0.88 eV with its self-interaction avoided. So it may belong or pass to the host, and that charge may not be stable. Each charge's spin was chosen at a k-point that splits degenerate levels, and in PBEsol unless another came close there, so a higher one may be the true one. Only the nearest neighbours are listed, so longer bonds may be left out. HSE06 often makes so wide a gap too narrow, by a few tenths of an eV or, in the widest, by over 2 eV, so levels may lie further from one edge or both than is given, and one just inside the true gap may be missed. The edges' error also passes into the formation energies of charged states, and of those with a shallow or localised carrier.", "The remaining notes are on the crystal's structure and ground state.", "Learned potentials relaxed some other structures of this formula and put them higher, and DFT didn't calculate them, so one may still be lower."]}, "run_times": {"this_property": ["Our DFT code, r²SCAN single point, 2 runs (7 atoms): 6 s (75 k-points) and 11 s (200 k-points) on 4 vCPUs (AMD EPYC).", "Our DFT code, r²SCAN single point with band energies, 2 runs (7 atoms, 75 k-points): 8 s (bands at 14 k-points) and 11 s (bands at 50 k-points) on 4 vCPUs (AMD EPYC).", "Our DFT code, HSE06 single point with band energies (7 atoms, 32 k-points, bands at 2 k-points): 21 s on 16 vCPUs (AMD EPYC).", "Our DFT code, r²SCAN single point with band energies (7 atoms, 147 k-points, bands at 4 k-points): 11 s on 4 vCPUs (AMD EPYC).", "Our DFT code, r²SCAN DFPT Γ-point phonons, permittivity and Born charges with their ground state (7 atoms, 75 k-points, further k-points of its own for the field's response): 26 s on 16 vCPUs (AMD EPYC).", "pydefect, finite-size charge corrections, 25 runs: 2 to 3 s each on 4 vCPUs (AMD EPYC), summing to 51 s.", "Its runs, timed or not, include those on the perfect crystal, and any on an element, but not those behind its hull of competing phases."]}}